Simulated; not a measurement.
{"material": "amorphous Ge₂₈Te₆₆Se₆", "family": "selector and phase-change alloys", "design": {"base": "Te", "second": "Ge", "second_percent": 28, "third": "Se", "third_percent": 6, "fourth": null, "fourth_percent": 0}, "nominal_atomic_percent": {"Ge": 28.0, "Se": 6.0, "Te": 66.0}, "method": "One cell of this glass, which learned potentials quenched from the melt and DFT then relaxed. One cell's values scatter about the glass's. The melts were cooled under a load, which was chosen to bring six trial glasses near their measured densities. So fast a quench leaves more disorder than a real glass has, and the composition may really crystallise or unmix. VASP then calculated the cells in r²SCAN+rVV10 at one k-point, without spin. A cell counts as relaxed if no force is over 0.15 eV/Å. A learned potential proposes how the ions follow a strain or a field, and directions in which it slides are pinned. That can leave one cell's modulus a fifth too high. The moduli are Voigt's averages, an upper bound. Neighbours are counted within 0.4 Å of the sum of their covalent radii but not across four-membered rings, and their means are over the atoms. The mean bond length averages each kind of bond's median. The formation energy is from the elements' crystals and molecules, whose runs had their own cutoff and k-meshes, with no correction. The electrons' responses are plain r²SCAN's. The spectrum is of independent electrons on a finer mesh, with the empty bands raised by HSE06's shift. Tauc's line is fitted where α is 100,000 to 400,000 per cm. The index is at 1550 nm, from that spectrum alone. The index leaves out the defects' absorption, below the Tauc gap or under 0.25 eV in r²SCAN. A nearly gapless cell's index can be a fifth from the others'.", "check_against_measurements": {"summary": "Against measurements on chalcogenide films and glasses, this method's mean error, and its root-mean-square error in a change, were: density 3% low and 4% (32 cases, and 1 with no value); Young's modulus 14% low and 20% (32 cases); index 7% high and 11% (18 cases); dielectric constant κ 4% high and 24% (8 cases, and 2 with no value); Tauc gap 22% low and 29% (27 cases). Over amorphous materials of all sorts, they were 1% high and 2% for 50 bond lengths, and 1% high and 13% for 53 coordination numbers. Between like materials the Tauc gap did no better than predicting no change. There were too few cases to judge dielectric constant κ. No formation energy or thermal conductivity was compared.", "properties": {"density": {"bar": "met", "least_change_taken_as_resolved": "10%"}, "Young's modulus": {"bar": "missed, with an error in a change of 20%, against a bar of 13% and 44% for predicting no change", "least_change_taken_as_resolved": "22%"}, "refractive index": {"bar": "missed, with an error in a change of 11%, against a bar of 3.5% and 22% for predicting no change", "least_change_taken_as_resolved": "13%"}, "mean bond length": {"bar": "missed, with an error in a change of 2.7% among films, against a bar of 2% and 22% for predicting no change", "least_change_taken_as_resolved": "4%"}, "mean coordination number": {"bar": "missed, with an error in a change of 13% (15% among films), against a bar of 10% and 69% for predicting no change", "least_change_taken_as_resolved": "17%"}}, "failed": {"Tauc gap, between like materials": "an error in a change of 29%, against a bar of 9% and 24% for predicting no change"}}, "atoms_in_the_cell": {"Ge": 28, "Se": 6, "Te": 66}, "density_g_per_cm3": 5.223, "youngs_modulus_gpa": 20.321, "mean_coordination": 2.64, "mean_bond_length_angstrom": 2.651, "formation_energy_ev_per_atom": 0.039, "bulk_modulus_gpa": 15.369, "shear_modulus_gpa": 7.94, "failures": [], "structure_from_the_learned_potential": {"cubic_cell_side_angstrom": 14.996, "positions_angstrom": {"Ge": [[6.209, 13.685, 0.267], [8.469, 13.963, 7.185], [10.362, 11.398, 1.703], [14.208, 12.202, 2.109], [1.979, 13.169, 9.958], [14.849, 10.922, 6.912], [12.673, 7.93, 4.436], [2.58, 14.812, 6.615], [0.328, 2.291, 4.819], [5.684, 1.79, 6.237], [6.178, 6.367, 4.632], [9.07, 6.64, 11.28], [8.364, 1.682, 0.285], [8.978, 9.037, 4.378], [10.343, 14.523, 13.838], [5.555, 8.196, 11.51], [3.272, 0.327, 12.817], [0.414, 4.647, 5.785], [3.018, 6.425, 6.348], [2.246, 12.203, 14.942], [9.444, 2.391, 7.739], [7.331, 12.822, 3.887], [8.637, 5.524, 2.279], [12.274, 4.658, 3.303], [11.829, 9.056, 9.674], [6.353, 5.342, 13.864], [11.621, 4.99, 9.212], [2.705, 8.435, 13.815]], "Se": [[3.682, 1.576, 7.706], [11.098, 1.384, 9.187], [3.956, 13.737, 11.198], [2.043, 5.658, 4.289], [8.516, 6.812, 5.032], [11.089, 9.435, 5.419]], "Te": [[0.004, 0.139, 6.869], [14.354, 3.36, 2.428], [8.812, 9.301, 1.83], [12.546, 11.174, 8.307], [8.616, 4.252, 14.715], [0.127, 12.754, 13.536], [7.186, 10.566, 5.599], [10.018, 3.423, 3.388], [0.889, 10.973, 10.851], [9.69, 0.775, 5.69], [3.013, 14.555, 4.063], [6.586, 5.658, 11.207], [3.01, 7.336, 11.513], [1.103, 9.254, 8.649], [4.065, 10.672, 13.875], [2.962, 12.471, 7.661], [3.311, 9.032, 6.189], [6.177, 4.51, 2.873], [9.63, 4.962, 7.504], [13.177, 4.05, 14.221], [10.409, 4.379, 11.423], [0.331, 0.227, 9.697], [9.104, 12.344, 14.667], [14.268, 14.485, 0.865], [0.74, 4.968, 13.491], [12.078, 14.092, 11.967], [6.709, 0.731, 2.014], [2.793, 2.283, 3.784], [12.059, 7.557, 13.254], [0.475, 6.93, 1.342], [10.847, 1.131, 0.843], [10.183, 12.955, 3.783], [13.326, 6.976, 9.134], [12.84, 5.562, 5.742], [8.159, 0.631, 12.9], [11.981, 6.946, 2.091], [0.731, 0.997, 12.706], [12.347, 9.997, 12.056], [12.675, 10.41, 1.041], [5.858, 8.521, 8.804], [14.933, 9.087, 4.852], [1.418, 5.407, 8.099], [3.353, 6.914, 0.868], [6.095, 13.946, 6.084], [13.021, 2.931, 8.385], [5.836, 11.197, 9.558], [7.458, 11.148, 11.759], [13.121, 12.797, 4.418], [9.838, 12.303, 10.707], [0.158, 8.772, 14.275], [5.014, 2.162, 12.331], [5.512, 11.96, 2.263], [4.896, 8.521, 3.878], [5.333, 5.394, 6.901], [6.181, 7.69, 14.838], [9.285, 7.777, 13.635], [9.273, 11.47, 7.288], [3.457, 14.527, 0.327], [13.435, 0.546, 3.541], [7.003, 2.124, 8.636], [1.618, 11.227, 2.288], [9.289, 8.372, 9.274], [8.323, 14.595, 9.722], [4.131, 4.073, 14.228], [12.538, 2.187, 12.284], [1.167, 3.393, 11.315]]}}, "structure_relaxed_by_dft": {"cubic_cell_side_angstrom": 15.146, "positions_angstrom": {"Ge": [[6.441, 13.879, 0.243], [8.849, 14.029, 7.331], [10.387, 11.524, 1.818], [14.361, 12.575, 2.301], [2.112, 13.344, 9.944], [14.831, 11.214, 6.858], [12.852, 8.001, 4.388], [2.904, 14.898, 6.563], [0.41, 2.153, 4.982], [5.987, 1.697, 6.216], [6.077, 6.372, 4.632], [9.123, 6.821, 11.407], [8.482, 1.75, 0.214], [9.068, 9.032, 4.439], [10.42, 14.545, 13.994], [5.579, 8.19, 11.571], [3.493, 0.276, 12.821], [0.235, 4.561, 5.754], [2.902, 6.286, 6.493], [2.293, 12.299, 0.059], [9.626, 2.489, 7.753], [7.411, 12.711, 4.026], [8.678, 5.539, 2.339], [12.284, 4.768, 3.315], [11.834, 9.219, 9.816], [6.399, 5.306, 13.991], [11.792, 5.196, 9.338], [2.672, 8.479, 13.909]], "Se": [[4.042, 1.395, 7.77], [11.219, 1.516, 9.288], [4.097, 13.714, 11.28], [1.899, 5.653, 4.384], [8.447, 6.822, 5.04], [11.219, 9.424, 5.44]], "Te": [[0.33, 0.14, 6.793], [14.552, 3.844, 2.461], [8.874, 9.381, 1.89], [12.491, 11.415, 8.426], [8.756, 4.337, 14.881], [0.152, 12.894, 13.809], [7.322, 10.572, 5.666], [10.093, 3.417, 3.402], [0.742, 11.316, 10.892], [9.951, 0.765, 5.785], [3.348, 14.825, 4.003], [6.709, 5.656, 11.321], [2.974, 7.515, 11.538], [0.805, 9.563, 8.712], [4.081, 10.712, 14.157], [2.967, 12.503, 7.606], [3.206, 8.932, 6.443], [6.188, 4.52, 2.843], [9.82, 5.082, 7.584], [13.336, 3.083, 14.714], [10.625, 4.66, 11.592], [0.664, 0.43, 9.745], [9.271, 12.307, 14.759], [14.58, 14.674, 0.751], [0.45, 4.77, 13.967], [12.385, 14.398, 12.26], [6.749, 0.897, 1.904], [2.849, 2.389, 3.968], [12.098, 7.893, 13.462], [0.378, 7.051, 1.312], [10.939, 1.022, 0.86], [9.949, 13.338, 3.657], [13.468, 7.234, 9.225], [12.912, 5.599, 5.783], [8.291, 0.602, 13.022], [11.768, 7.023, 2.17], [0.944, 0.978, 12.633], [12.51, 10.242, 12.138], [12.819, 10.67, 1.393], [5.963, 8.45, 8.856], [0.037, 9.035, 5.124], [1.286, 5.064, 8.126], [3.368, 6.911, 0.769], [6.447, 13.997, 6.203], [13.151, 3.072, 8.587], [5.797, 11.162, 9.544], [7.198, 11.323, 11.879], [13.294, 13.486, 4.456], [9.63, 12.364, 11.008], [0.154, 8.921, 14.452], [5.101, 2.221, 12.283], [5.712, 12.093, 2.221], [4.477, 8.346, 3.996], [5.285, 5.291, 6.879], [6.118, 7.652, 14.994], [9.344, 8.021, 13.722], [9.748, 11.523, 7.203], [3.634, 14.612, 0.211], [13.639, 1.115, 3.483], [7.207, 2.191, 8.622], [1.546, 11.377, 2.41], [9.24, 8.572, 9.41], [8.477, 14.648, 9.847], [4.069, 4.149, 14.152], [12.461, 2.034, 12.27], [1.164, 3.521, 11.583]]}}, "run_times": ["melt and quench on a learned NEP in LAMMPS, and an anneal on PET-MAD-S 1.6, 6 runs (100 atoms): 645 to 668 s each on 4 vCPUs (Intel Xeon).", "r²SCAN+rVV10 relaxation in VASP, 6 runs (100 atoms): 1,182 to 1,823 s each on 16 vCPUs (AMD EPYC, Intel Xeon).", "a step, with no result, 4 runs: 96 to 12,455 s each on 16 vCPUs (AMD EPYC).", "r²SCAN+rVV10 elastic constants in VASP, 6 runs (100 atoms): 1,063 to 1,978 s each on 16 vCPUs (AMD EPYC, Intel Xeon).", "HSE06 levels in VASP, 4 runs (100 atoms): 202 to 268 s each on 16 vCPUs (AMD EPYC, Intel Xeon).", "r²SCAN optical spectrum in VASP, 4 runs (100 atoms): 519 to 948 s each on 16 vCPUs (AMD EPYC, Intel Xeon)."]}